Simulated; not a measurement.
{"formula": "CsIn2AcBr6", "space_group": "R3", "property": "relaxed structure and formation energy", "method": {"name": "r²SCAN+rVV10", "program": "dft", "known_error": "On compounds with a large volume per atom in our tests, it missed measured formation enthalpies by 0.06 eV per atom and volumes by 1.7% on average."}, "notes": ["A learned potential took the relaxation's first steps, and DFT finished it. No distortion of lower symmetry was looked for, except any that an order of spins or orbitals brings, so the crystal may be unstable against one.", "The values with spin–orbit coupling rest on a further run, with no atom moved. All the others leave it out.", "The hull is built from a list of measured and predicted phases of these elements, in the same method. Most of those were relaxed by a learned potential and then loosely by DFT, which in a few left the potential's cell as it was.", "A label such as In1 counts that element's sites, in the structure's order.", "The formation energy is relative to bcc Cs, fcc In, fcc Ac and solid Br₂.", "Our list of phases has no other structure of this formula, so none was compared.", "Actinium has no stable isotope, so this crystal is radioactive.", "The gap of a halide in r²SCAN+rVV10 is typically 25 to 35% too narrow, by our tests."], "caution": "Some of these results are doubtful; see the notes after them.", "values": {"formation_energy_eV_per_atom": -1.576, "energy_above_hull_meV_per_atom": 102, "cohesive_energy_eV_per_atom": 3.46, "band_gap_eV": 3.4, "gap_is_direct": false, "least_direct_gap_eV": 3.58, "density_g_per_cm3": 4.47, "volume_Å3_per_atom": 39.69, "magnetic_order": "none", "formation_energy_with_spin_orbit_eV_per_atom": -1.569, "band_gap_with_spin_orbit_eV": 3.34, "least_direct_gap_with_spin_orbit_eV": 3.48, "dimensions_of_bonding": 3, "is_polar": true, "nearest_neighbours_Å": {"Ac–Br": 3.03, "In–Br": 3.09, "Cs–Br": 3.47}, "neighbours": {"Cs": "6 Br (3 at 3.47 and 3 at 3.67 Å)", "In1": "6 Br (3 at 3.24 and 3 at 3.32 Å)", "In2": "6 Br (3 at 3.09 and 3 at 3.42 Å)", "Ac": "6 Br (3 at 3.03 and 3 at 3.06 Å) [AcBr₆ octahedron, angles 78 to 104°]", "Br1": "1 Ac at 3.03 Å, 2 In at 3.24 and 3.42 Å and 1 Cs at 3.67 Å", "Br2": "1 Ac at 3.06 Å, 2 In at 3.09 and 3.32 Å and 1 Cs at 3.47 Å"}, "lowest_mixture_of_other_formulas": [{"formula": "InBr", "space_group": "Cmcm", "share_of_atoms": 0.4, "formation_energy_eV_per_atom": -0.741, "structure_is_from": "the Materials Project"}, {"formula": "Cs2AcBr5", "space_group": "Pnma", "share_of_atoms": 0.4, "formation_energy_eV_per_atom": -2.255, "structure_is_by_analogy": true}, {"formula": "AcBr3", "space_group": "P6_3/m", "share_of_atoms": 0.2, "formation_energy_eV_per_atom": -2.394, "structure_is_from": "the Materials Project"}], "energy_above_that_mixture_meV_per_atom": 102}, "structure": {"cell": {"a": 8.581, "c": 18.669}, "sites": [["Cs", "3a", 0, 0, 0], ["In", "3a", 0, 0, 0.2487], ["In", "3a", 0, 0, 0.7704], ["Ac", "3a", 0, 0, 0.5428], ["Br", "9b", 0.049, 0.319, 0.1415], ["Br", "9b", 0.0962, 0.706, 0.3222]], "relaxed_in": "r²SCAN+rVV10", "before_relaxation": {"source": "a calculated one from the Alexandria database", "space_group": "R3", "cell": {"a": 8.44, "c": 22.25}, "sites": [["Cs", "3a", 0, 0, 0], ["In", "3a", 0, 0, 0.2032], ["In", "3a", 0, 0, 0.7132], ["Ac", "3a", 0, 0, 0.5157], ["Br", "9b", 0.0334, 0.3432, 0.1143], ["Br", "9b", 0.0826, 0.7088, 0.2735]]}}, "notes_on_the_results": {"notes": ["The crystal's relaxation moved far from the starting structure.", "Through its 6 Br, In1 shares edges with 3 Ac, and corners with 6 In (In–Br–In 116 to 143°). Through its 6 Br, In2 shares a face with 1 Ac, and corners with 6 In (In–Br–In 116 to 143°) and 3 Ac. Through its 6 Br, Ac shares a face with 1 In, edges with 3 In, and corners with 3 In. That count leaves out Cs.", "No moments survive from a start with parallel spins.", "The band gap is indirect, from Γ to a point near k = (0.19, 0.36, 0.89). The least direct gap lies at a point near k = (0.15, 0.31, 0.86). Here k is in the reciprocal axes of the conventional cell."]}, "run_times": {"relaxation_and_ground_state": ["The learned potential PET-MAD, first guess at the structure, which DFT may not use (10 atoms): 12 s on 4 vCPUs (Intel Xeon).", "r²SCAN+rVV10 single point, 2 runs (10 atoms, 3×3×3 k-mesh): 18 s and 68 s (spin-polarised) on 4 vCPUs.", "r²SCAN+rVV10 relaxation, 2 runs (10 atoms): 31 s (98 k-points, 2 steps) and 4.0 min (3×3×3 k-mesh, 21 steps) on 16 vCPUs (Intel Xeon).", "r²SCAN+rVV10 relaxation (10 atoms, 3×3×3 k-mesh, 2 steps): 83 s on 4 vCPUs (Intel Xeon).", "r²SCAN+rVV10 single point with band energies, 3 runs (10 atoms, 3×3×3 k-mesh): from 15 s (bands at 41 k-points) to 27 s (bands at 47 k-points) on 16 vCPUs, summing to 65 s.", "r²SCAN+rVV10+SOC single point with band energies (10 atoms, 3×3×3 k-mesh, bands at 12 k-points): 59 s on 16 vCPUs (Intel Xeon).", "Together these used 2.0 vCPU-hours."]}}